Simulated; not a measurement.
{"formula": "CdAl2Te3Se", "space_group": "P1", "property": "electric field gradients and quadrupole couplings", "method": {"name": "r²SCAN+rVV10", "program": "dft", "known_error": "In our tests on 74 crystals, 83 quadrupole couplings of various elements lay typically 10% from the measured ones, and within 25% four times in five, though small ones can be far off."}, "notes": ["The gradients are for atoms at rest. Vzz is the tensor's principal value of largest size. A coupling is the size of eQVzz/h, for the isotope's tabulated quadrupole moment Q (Stone, IAEA, INDC(NDS)-0833, 2021). A site's number counts its element's sites in the structure's order.", "Spin–orbit coupling is left out, which can move the gradients at and beside Te. In our tests it moved some heavy elements' by next to nothing, and Bi's in Bi₂Se₃ by over half.", "The remaining notes are on the crystal's structure and ground state.", "The gap in r²SCAN+rVV10 is typically 20 to 30% too narrow, by our tests.", "With spin–orbit coupling a gap in r²SCAN+rVV10 is usually too narrow, so it needn't be nearer the real one than the gap without."], "caution": "Some of these results are doubtful; see the notes after them.", "structure": {"cell": {"a": 6.077, "b": 6.121, "c": 7.141, "alpha": 115.03, "beta": 113.87, "gamma": 91.07}, "sites": [["Cd", "1a", 0, 0, 0], ["Al", "1a", 0.5167, 0.5174, 0.9951], ["Al", "1a", 0.7508, 0.2777, 0.5139], ["Te", "1a", 0.139, 0.1337, 0.7232], ["Te", "1a", 0.3988, 0.8732, 0.2798], ["Te", "1a", 0.8944, 0.4279, 0.2789], ["Se", "1a", 0.6102, 0.6111, 0.736]], "relaxed_in": "r²SCAN+rVV10", "starting_structure": "a calculated one from the Open Quantum Materials Database"}, "values": {"sites": {"Cd": {"Vzz_1e21_V_per_m2": -2.0, "asymmetry": 0.87}, "Al1": {"Vzz_1e21_V_per_m2": -0.39, "asymmetry": 0.68, "Vzz_axis": "at 32° to its shortest bond (to Se)", "isotope": "27Al", "quadrupole_coupling_size_MHz": 1.4, "highest_NQR_line_MHz": 0.39}, "Al2": {"Vzz_1e21_V_per_m2": 0.46, "asymmetry": 0.4, "Vzz_axis": "at 76° to its shortest bond (to Se)", "isotope": "27Al", "quadrupole_coupling_size_MHz": 1.63, "highest_NQR_line_MHz": 0.476}, "Te1": {"Vzz_1e21_V_per_m2": -22.7, "asymmetry": 0.44}, "Te2": {"Vzz_1e21_V_per_m2": -21.4, "asymmetry": 0.52}, "Te3": {"Vzz_1e21_V_per_m2": -21.5, "asymmetry": 0.49}, "Se": {"Vzz_1e21_V_per_m2": -14.3, "asymmetry": 0.47}}}, "ground_state": {"method": "r²SCAN+rVV10", "program": "dft", "energy_above_hull_meV_per_atom": 11, "magnetic_order": "none"}, "notes_on_the_results": {"notes": ["By Löwdin's projections, Al1's p orbital along the axis of Vzz holds 0.58 electrons, and the two across it 0.61 each on average; Al2's p orbital along the axis of Vzz holds 0.61 electrons, and the two across it 0.60 each on average. These counts move charge from anions to cations, so they compare only between sites with like neighbours, and to about 0.03 electron. In our tests an imbalance of under 0.2 electron followed the gradient poorly.", "Where the asymmetry is near 1, Vzz's sign and axis say little."]}, "run_times": {"this_property": ["r²SCAN+rVV10 single point with electric field gradients (7 atoms, 180 k-points): 13 s on 16 vCPUs (Intel Xeon).", "r²SCAN+rVV10 single point (7 atoms, 180 k-points): 8 s on 16 vCPUs (AMD EPYC).", "Together these used 5.6 vCPU-minutes."]}}